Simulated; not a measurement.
{"formula": "NH4VP2O7", "space_group": "P2_1/c", "property": "magnetic ground state among collinear orders", "method": {"name": "r²SCAN+U (U = 1 eV on V)", "program": "dft", "known_error": "On oxides and halides with a U in our tests, it told rightly whether a magnet has a net moment or is an antiferromagnet in 158 of 184, missed measured ordered moments by 0.3 μB on average, and gave an order to 10 of 11 that really have none. Its competing phases and elements may have used one too. Put on one zero, their energies agreed within 0.13 meV per atom in nine of ten, but about one magnetic run in fifty ended in another state."}, "notes": ["The moments are spins alone, and a site's is that within a sphere whose radius is about 0.4 of its atom's shortest bond.", "In our tests on oxides, the gap in r²SCAN with a U missed measured ones by 0.5 eV on average, and was about as often too wide as too narrow."], "caution": "Some of these results are doubtful; see the notes after them.", "structure": {"cell": {"a": 7.472, "b": 10.155, "c": 8.264, "beta": 106.15}, "sites": [["N", "4e", 0.1861, 0.176, 0.0553], ["H", "4e", 0.1131, 0.2595, 0.0119], ["H", "4e", 0.201, 0.1235, 0.9545], ["H", "4e", 0.1101, 0.1194, 0.1164], ["H", "4e", 0.3162, 0.3029, 0.6362], ["V", "4e", 0.2384, 0.6036, 0.2585], ["P", "4e", 0.1337, 0.5977, 0.8293], ["P", "4e", 0.4391, 0.6319, 0.6875], ["O", "4e", 0.0021, 0.5016, 0.2751], ["O", "4e", 0.0887, 0.7361, 0.7575], ["O", "4e", 0.146, 0.5927, 0.0138], ["O", "4e", 0.3207, 0.6078, 0.5095], ["O", "4e", 0.3349, 0.5578, 0.8093], ["O", "4e", 0.3689, 0.0695, 0.7716], ["O", "4e", 0.4561, 0.7235, 0.2391]], "relaxed_in": "r²SCAN+U (U = 1 eV on V)", "starting_structure": "a calculated one from the Materials Project"}, "values": {"magnetic_order": "ferromagnetic", "kind_of_order_is_decided_in_this_method": false, "net_moment_μB_per_formula_unit": 2.0, "magnetisation_T": 0.15, "site_moments_μB": {"V": 1.54}, "list_of_orders": [{"order": "parallel spins", "energy_meV_per_magnetic_atom": 0}, {"order": "spins opposed in none of the V–V pairs at 5.09 Å, half at 5.19 Å and none at 6.18 Å", "energy_meV_per_magnetic_atom": 0.5}, {"order": "spins opposed in half of the V–V pairs at 5.09 Å, none at 5.19 Å and half at 6.18 Å", "energy_meV_per_magnetic_atom": 0.8}, {"order": "spins opposed in none of the V–V pairs at 5.09 Å, half at 5.19 Å and half at 6.18 Å", "energy_meV_per_magnetic_atom": 0.8}, {"order": "spins opposed in all of the V–V pairs at 5.09 Å, half at 5.19 Å and none at 6.18 Å", "energy_meV_per_magnetic_atom": 1.1}]}, "ground_state": {"method": "r²SCAN+U", "program": "dft", "energy_above_hull_meV_per_atom": 0}, "notes_on_the_results": {"notes": ["By their coarse meshes of k-points, the list's energies can be several meV off.", "The magnetic order is undecided, since the lowest states are too close to rank with confidence. One of them has opposed spins and no net moment, and the values are for another.", "This is the lowest state found from 15 collinear starts. The list's distances and energies, per V, are from rougher runs with fewer k-points, on the structure relaxed from parallel spins. With the full k-points, and relaxed only where that promised a gain, the best other state of short period lies 0.8 meV per V higher. An order that turns over less often, as with two layers up and two down, lies closer to parallel spins, at +0.5 meV per V with the full k-points, but isn't counted as the best other state. The gap depends on the order: in r²SCAN+U and on the same k-points, another state, with opposed spins and no net moment, has a gap that is 0.07 eV wider. In the rougher runs, an opposed order at +1.7 meV per V has a gap in r²SCAN+U that is 0.25 eV wider than parallel spins'. The list leaves out further states, from +1.2 up.", "The electrons with a U may settle in several states, and this is the lowest that a search found in this cell."]}}